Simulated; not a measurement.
{"formula": "Ba5In2Sb6", "space_group": "Pbam", "property": "refractive index and optical absorption", "method": {"name": "r²SCAN+rVV10 by independent particles, moved to HSE06's gap, without excitons, local fields, phonons or spin–orbit coupling", "program": "dft", "known_error": "In our tests on 54 crystals with direct gaps over 1.2 eV, it missed the refractive index measured below the gap by 3% on average, while Abbe numbers were about a quarter too high, and absorption near the edge was often only half the measured."}, "notes": ["Coordinates of k are in the reciprocal axes of the conventional cell."], "caution": "Some of these results are doubtful; see the notes after them.", "structure": {"cell": {"a": 13.413, "b": 15.351, "c": 4.8}, "sites": [["Ba", "2a", 0, 0, 0], ["Ba", "4g", 0.0872, 0.2517, 0], ["Ba", "4g", 0.1724, 0.5168, 0], ["In", "4h", 0.1733, 0.7108, 0.5], ["Sb", "4g", 0.1631, 0.8169, 0], ["Sb", "4h", 0.0141, 0.4075, 0.5], ["Sb", "4h", 0.1574, 0.0965, 0.5]], "relaxed_in": "r²SCAN+rVV10", "starting_structure": "a calculated one from the Materials Project"}, "values": {"refractive_index_at_long_wavelengths": 3.4, "electronic_permittivity": 11.6, "refractive_index_at_589_nm": 3.8, "refractive_index_at_589_nm_by_polarisation": {"along a": 3.76, "along b": 3.69, "along c": 3.94}, "birefringence_at_long_wavelengths": 0.271, "birefringence_at_589_nm": 0.257, "abbe_number": null, "onset_of_direct_absorption_at_1_per_μm_eV": 0.94, "onset_above_band_gap_eV": 0.49, "onset_of_direct_absorption_at_10_per_μm_eV": 1.63, "direct_absorption_at_589_nm_per_μm": 22, "efficiency_of_an_ideal_solar_cell_0.5_μm_thick_by_direct_absorption_percent": 9.2}, "ground_state": {"method": "r²SCAN+rVV10", "program": "dft", "energy_above_hull_meV_per_atom": 0, "magnetic_order": "none"}, "notes_on_the_results": {"notes": ["Every transition is moved up by 0.25 eV, which makes the least direct gap 0.45 eV, as in HSE06. That is also its band gap.", "The transition across r²SCAN+rVV10's least direct gap, at a point near k = (0, 0.41, 0), is weak: its Kane energy 2|p|²/m is 0.03 eV, as a mean over polarisations (0.00 along a, 0.00 along b and 0.10 along c). The first transition at that point whose mean Kane energy is 1 eV or more lies 0.84 eV higher.", "Direct absorption that is under 1 per μm, but can still matter in a thick piece, begins at the least direct gap of 0.45 eV.", "Some polarisation reaches 1 per μm at 0.91 eV, and at 1.02 eV all of them do, a spread of 0.11 eV. By axis, it is first reached at 0.91 eV along a, 1.02 eV along b and 0.97 eV along c.", "Up to 7 eV, the mean ε₂, smoothed, has a peak of 14 at 3.0 eV.", "Light of 589 nm lies above the direct gap, so the index there is the real part of a complex one, which we haven't tested and which can change fast with the wavelength. The mean index doesn't rise from 656 nm to 486, where it is 3.89 and 3.71, so it has no Abbe number.", "Sunlight (AM1.5G) offers 66.8 mA/cm² above the band gap of 0.45 eV, of which a film 500 nm thick on a mirror, with no reflection at its front, absorbs 52.6. With only the radiative loss of a perfect absorber with that gap, a film's efficiency would be 9.2%. That is as uncertain as the absorption near the edge.", "The shift exceeds the gap that it corrects, so the strength of the absorption near the edge is uncertain. Local fields, which are strong in a molecule or a molecular ion, would lower the index most along its bonds, and can halve the birefringence. If p, d or f levels of Sb form a band edge, spin–orbit coupling mixes them, which can brighten a weak or forbidden transition, though not one that parity forbids, and can shrink the spread between polarisations.", "Spin–orbit coupling, which is left out, narrows the least direct gap by 0.08 eV, and may move the onsets by as much.", "The onsets share the error of HSE06's gap. In our tests on 27 semiconductors to which it gave under 1 eV, HSE06 missed the measured gap by 0.2 eV on average.", "The remaining notes are on the crystal's structure and ground state.", "The ground state's band edges weren't searched for again with spin–orbit coupling, so its gap with that may be too wide.", "In r²SCAN+rVV10, a gap as narrow as this crystal's is often half the real one, or less."]}, "run_times": {"this_property": ["HSE06 single point with band energies, 4 runs (26 atoms, 6 k-points): from 59 s to 72 s (both of those: bands at 7 k-points) on 32 vCPUs (AMD EPYC), summing to 4.5 min.", "r²SCAN+rVV10 single point with independent-particle optics, 2 runs (26 atoms, 40 k-points): 75 s (1 k-point for the optics, 86 empty bands) and 34 min (216 empty bands) on 16 vCPUs (AMD EPYC).", "Together these used 12 vCPU-hours."]}}